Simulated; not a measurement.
{"formula": "MgPd14Au", "space_group": "Amm2", "property": "Bader charges", "method": {"name": "r²SCAN, with Bader's analysis of the density", "program": "our DFT code", "known_error": "In our tests on over 100 crystals, our DFT code's and VASP's mean charges of an element differed by 0.01 e in the median, and by about 0.3 e at most, in perchlorates, where our DFT code's match a calculation with all the electrons."}, "notes": ["Sites are numbered by element in the order of the structure's list, and are given only where an element's atoms differ by 0.05 e or more.", "A Bader charge is not an oxidation state: in a salt it's usually smaller, and in an alloy it also counts how the atoms share the space.", "Our own script averages the atoms' charges, and gives any maximum of the density on a bond between two like atoms of a non-metal or metalloid to those atoms.", "Electrons between the atoms, as in an electride, count as an atom's unless the density has a maximum there.", "The values leave out spin–orbit coupling."], "caution": "The crystal's structure or ground state is in some doubt; see the notes after the results.", "values": {"mean_charges_e": {"Mg": 1.63, "Pd": -0.09, "Au": -0.41}, "charges_of_unlike_sites_e": {"Pd1": -0.01, "Pd2": 0.0, "Pd3": -0.14, "Pd4": 0.0, "Pd5": -0.23, "Pd6": -0.01, "Pd7": -0.12}, "mean_basin_volumes_Å3": {"Mg": 5.3, "Pd": 15.6, "Au": 18.5}}, "structure": {"cell": {"a": 9.137, "b": 5.538, "c": 9.592}, "sites": [["Mg", "2a", 0, 0, 0], ["Pd", "2b", 0.5, 0, 0.1678], ["Pd", "2b", 0.5, 0, 0.6676], ["Pd", "4c", 0.2494, 0, 0.8341], ["Pd", "4c", 0.251, 0, 0.333], ["Pd", "4d", 0, 0.2494, 0.2497], ["Pd", "4e", 0.5, 0.2497, 0.9175], ["Pd", "8f", 0.2507, 0.2485, 0.0838], ["Au", "2a", 0, 0, 0.4995]], "relaxed_in": "r²SCAN", "starting_structure": "a calculated one from the Alexandria database"}, "ground_state": {"method": "r²SCAN", "program": "our DFT code", "energy_above_hull_meV_per_atom": 19, "magnetic_order": "ferromagnetic", "kind_of_order_is_decided_in_this_method": false}, "notes_on_the_results": {"notes": ["The remaining notes are on the crystal's structure and ground state.", "The magnetic order is undecided, since the lowest states are too close to rank with confidence. DFT often gives a metal weak moments that the real one lacks, so this one's may not be real."]}, "run_times": {"this_property": ["Our DFT code, r²SCAN single point with Bader charges (16 atoms, 960 k-points, spin-polarised): 6.4 min on 16 vCPUs (Intel Xeon)."]}}